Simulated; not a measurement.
{"formula": "BaSn2GeBr8", "space_group": "P2/m", "property": "band gap", "method": {"name": "HSE06, without phonons or spin–orbit coupling, but for the values that name the coupling", "program": "our DFT code", "known_error": "In our tests on 31 oxides and halides of Zn, Cd, Ga, In, Ge, Sn or Sb, HSE06's gap was nearly always narrower than the measured one, by 0.55 eV on average."}, "notes": ["HSE06's band edges were sought on its k-mesh, at points where the ground state's bands lie at or near their edges, and where its own levels pointed to a narrower gap. So a place that symmetry doesn't fix is usually taken from those bands, and is only rough.", "The change that spin–orbit coupling makes to the gap is from HSE06 made self-consistent with it.", "Coordinates of k are in the reciprocal axes of the conventional cell."], "values": {"band_gap_eV": 2.36, "gap_type": "indirect", "valence_top_at": "zone-boundary point k = (0, 0.5, 0)", "conduction_bottom_at": "near k = (0.2, 0, −0.03)", "least_direct_gap_eV": 2.83, "least_direct_gap_at": "Γ", "band_gap_with_spin_orbit_eV": 2.3, "least_direct_gap_with_spin_orbit_eV": 2.77}, "structure": {"cell": {"a": 6.759, "b": 8.882, "c": 6.979, "beta": 90.54}, "sites": [["Ba", "1a", 0, 0, 0], ["Sn", "2l", 0.5, 0.264, 0.5], ["Ge", "1b", 0, 0.5, 0], ["Br", "2m", 0.2588, 0, 0.6228], ["Br", "2n", 0.2356, 0.5, 0.6654], ["Br", "4o", 0.2525, 0.28, 0.1491]], "relaxed_in": "r²SCAN+rVV10", "starting_structure": "a calculated one from the Alexandria database"}, "ground_state": {"method": "r²SCAN+rVV10", "program": "our DFT code", "energy_above_hull_meV_per_atom": 81, "band_gap_eV": 1.95, "band_gap_with_spin_orbit_eV": 1.9, "magnetic_order": "none"}, "repeats": [{"of": "relaxation and ground state", "report": ["VASP relaxed BaSn₂GeBr₈ again in r²SCAN+rVV10, from our DFT code's structure but with its own starting spins, with VASP's own PAW files and energies of the elements. Our DFT code's values are in brackets.", "It has space group P2/m, with a = 6.767 Å (6.759 Å), b = 8.893 Å (8.882 Å), c = 6.980 Å (6.979 Å), β = 90.54° (90.54°), and no atom shifted by more than 0.004 Å within the cell.", "Formation energy: −1.121 eV per atom (−1.115).", "Volume: 35.00 Å³ per atom (34.91).", "Gap in HSE06: 2.37 eV (2.36).", "Gap in r²SCAN+rVV10: 1.96 eV (1.95).", "For the gap, VASP ran HSE06 on a coarse k-mesh. Its gap is corrected by the change in our DFT code's from that mesh to the ground state's, which is under 0.01 eV."], "run_times": {"this_calculation": ["The learned potential PET-OMat, finite-difference Hessian to precondition DFT's relaxation, 3 runs (12 atoms): 14 s each on 4 vCPUs (AMD EPYC), summing to 42 s.", "Our DFT code, HSE06 single point with band energies (12 atoms, 8 k-points, bands at 3 k-points): 15 s on 16 vCPUs (Intel Xeon)."]}}], "run_times": {"this_property": ["Our DFT code, HSE06 single point with band energies, 2 runs (12 atoms): 14 s (8 k-points, bands at 2 k-points) and 22 s (24 k-points, bands at 5 k-points) on 16 vCPUs (Intel Xeon).", "Our DFT code, HSE06+SOC single point with band energies (12 atoms, 8 k-points, bands at 2 k-points): 87 s on 16 vCPUs (Intel Xeon).", "Together these used 33 vCPU-minutes."]}}